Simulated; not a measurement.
{"formula": "Zr4TiTe8", "space_group": "R-3m", "property": "altermagnetism and spin splitting", "method": {"name": "r²SCAN+rVV10", "program": "dft", "known_error": "Its classing of a given order agreed with a second analysis for all 137 antiferromagnets in our tests, so it is as sure as the calculated order and structure."}, "notes": ["The values leave out spin–orbit coupling.", "The remaining notes are on the crystal's structure and ground state.", "r²SCAN+rVV10 can give a metal moments that are too large, or that the real one lacks, and can choose the wrong order."], "structure": {"cell": {"a": 7.971, "c": 20.267}, "sites": [["Zr", "3a", 0, 0, 0], ["Zr", "9e", 0.5, 0, 0], ["Ti", "3b", 0, 0, 0.5], ["Te", "6c", 0, 0, 0.2467], ["Te", "18h", 0.1639, 0.8361, 0.0885]], "relaxed_in": "r²SCAN+rVV10", "starting_structure": "a calculated one from the Alexandria database"}, "values": {"is_altermagnet": false, "largest_spin_moment_within_a_sphere_μB": 1.2}, "ground_state": {"method": "r²SCAN+rVV10", "program": "dft", "energy_above_hull_meV_per_atom": 53, "magnetic_order": "antiferromagnetic"}, "notes_on_the_results": {"notes": ["In the calculated order, spins are parallel out to 7.97 Å, and opposed in all of the Ti–Ti pairs at 8.17 Å and in all at 11.42 Å. The real crystal's pattern can be another.", "It isn't an altermagnet, since a translation takes one spin's atoms to the other's, which makes the two spins' bands the same at every k-point. None of the orders that were searched is one.", "The remaining notes are on the crystal's structure and ground state.", "The crystal lies 53 meV per atom above another structure of this formula, one built by analogy with a form of LiZr₄Te₈, in space group C2/m."]}}